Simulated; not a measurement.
{"formula": "BaMn2Sb2", "space_group": "I4/mmm", "property": "relaxed structure and ground state", "method": {"name": "BEEF-vdW", "program": "VASP 6.6.1", "in_general": "The crystal is relaxed with density functional theory in VASP, a plane-wave PAW code, using BEEF-vdW, a nonlocal van der Waals functional that was trained on molecules, solids and surfaces, with spin. DFT starts from a learned potential's guess (PET-MAD or PET-OMat) where that lies near the starting structure, and from the starting structure too where the guess goes far. A few collinear magnetic orders are tried wherever a moment survives, and the relaxation keeps the starting symmetry unless such an order lowers it. All this is at 0 K, for perfectly ordered crystals, without zero-point energy, spin–orbit coupling or a Hubbard U. VASP gives the energies, forces and stresses, and our own optimiser moves the atoms and the cell, with the stress corrected for the finite cutoff."}, "values": {"volume_Å3_per_atom": 28.34, "density_g_per_cm3": 5.75, "formation_energy_eV_per_atom": -0.5, "band_gap_eV": 0.35, "least_direct_gap_eV": 0.55, "magnetic_order": "antiferromagnetic", "net_spin_moment_μB_per_formula_unit": 0.0, "largest_atomic_spin_moment_μB": 3.93}, "structure": {"cell": {"a": 4.437, "c": 14.396}, "sites": [["Ba", "2a", 0, 0, 0], ["Mn", "4d", 0, 0.5, 0.25], ["Sb", "4e", 0, 0, 0.3638]], "relaxed_in": "BEEF-vdW", "starting_structure": "a calculated one from the Materials Project", "before_relaxation": {"space_group": "I4/mmm", "cell": {"a": 4.53, "c": 12.944}, "sites": [["Ba", "2a", 0, 0, 0], ["Mn", "4d", 0, 0.5, 0.25], ["Sb", "4e", 0, 0, 0.3638]]}}, "notes_on_the_results": {"notes": ["Relaxed BaMn₂Sb₂: space group I4/mmm, 5 atoms in the primitive cell, 28.34 Å³ per atom, 5.75 g/cm³", "Neighbours: Ba has 8 Sb at 3.70 Å. Mn has 4 Sb at 2.76 Å and 4 Mn at 3.14 Å. Sb has 4 Mn at 2.76 Å and 4 Ba at 3.70 Å. The shortest Sb–Sb distance is 3.92 Å.", "Formation energy: −0.500 eV per atom, from bcc Ba (space group Im-3m), α-Mn (space group I-43m, taken as ferrimagnetic, unlike the real metal) and rhombohedral Sb (space group R-3m).", "Magnetism: antiferromagnetic, with no net moment. Spins are opposed in all of the Mn–Mn pairs at 3.14 Å and in none at 4.44 Å. The spins form alternating (101) layers, 2.1 Å apart. The moments within atomic spheres, whose radii are about 0.4 of each atom's shortest bond and so grow with it, are Mn ±3.93 μB.", "This is the lowest state found from 18 collinear starts. On one structure close to the final one, rougher runs with fewer k-points give the states these energies in meV per Mn, by the share of Mn–Mn pairs that are opposed: this order (all at 3.14 Å and all at 7.20 Å), −305; all at 3.14 Å and none at 7.20 Å, −299; half at 3.14 Å and none at 7.20 Å, −215; half at 3.14 Å and half at 7.20 Å, −173; parallel, 0. With each relaxed and with the full k-points, this state lies 295 meV per Mn below parallel spins. The list leaves out further states, from −6.9 up. In the list, the states at −215, −173 and 0 are metals.", "Band gap (BEEF-vdW): 0.35 eV, indirect, from a point near k = (0.03, 0.03, 0) to a point near k = (0, 0, 0.67). At their nearest, the two edges' k-points lie 0.30 Å⁻¹ apart. The least direct gap is 0.55 eV, at a point near k = (0, 0, 0.67). Here k is in the reciprocal axes of the conventional cell."]}, "run_times": {"this_calculation": ["VASP, BEEF-vdW single point, 28 runs (spin-polarised): from 24 s (5 atoms, 32 k-points, light settings) to 9.7 min (10 atoms, 144 k-points, light settings) on 16 vCPUs, summing to 85 min.", "The learned potential PET-OMat, finite-difference Hessian to precondition DFT's relaxation, 4 runs: from 8 s (5 atoms) to 12 s (10 atoms) on 4 vCPUs (AMD EPYC), summing to 42 s.", "VASP, BEEF-vdW relaxation, 4 runs (spin-polarised): from 4.0 min (5 atoms, 75 k-points, 5 steps) to 27 min (10 atoms, 100 k-points, 6 steps) on 16 vCPUs (AMD EPYC), summing to 44 min.", "VASP, BEEF-vdW single point with band energies (5 atoms, 147 k-points, bands at 111 k-points, spin-polarised): 4.2 min on 16 vCPUs (Intel Xeon).", "Together these used 36 vCPU-hours."]}}